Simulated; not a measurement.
{"material": "Pm-3m ScPt(110) on I4/mcm Mo₅Si₃(100)", "family": "joints between two conductors", "design": {"substrate": "Mo5Si3", "film": "ScPt", "fit": 1}, "method": "One abrupt interface between two stoichiometric slabs in vacuum, at 0 K, with the film strained to the substrate. Indices are on the axes of each space group's standard setting. Each crystal was relaxed beforehand in r²SCAN+rVV10 in VASP. The learned potential PET-MAD ranked its faces and endings, and with D3 chose the arrangement, and but for magnetic metals and some other magnets set the film's thinning and inner displacements and each slab's far face, which DFT holds as they are. r²SCAN+rVV10 in our DFT code (PAW, 480 eV, dipole correction) relaxed up to 6 Å on each side of the interface, and the same atoms of each slab alone, for up to three pairs of endings. The values are those of the pair with the highest work of separation less the cost of its two cuts, which is the potential's less what the bare slabs gain in DFT.", "check_against_measurements": {"summary": "The works were compared with published values for 30 pairs. The 6 pairs of solid elements, whose values rest on estimated surface energies, were 0.27 J/m² off (root mean square), but the 24 of a metal on a carbide, nitride or boride, mostly measured as liquid drops and then raised by 28% (the median by which the solid metals' calculated surface energies exceed their liquids' measured surface tensions), were 1.3 J/m² too high on average, and their differences hardly beat predicting none (1.15 against 1.26 J/m²). The work functions of 41 faces, nearly all of elements, were 0.31 eV off, and 0.11 eV too low on average. Works between other compounds, and the distance, are unchecked. About a fifth of the library was added after this comparison: most of its magnets, ordered alloys and semimetals, every crystal of over 24 atoms, and those with Pr, Nd or a noble gas.", "properties": {"work of separation": {"bar": "missed, with an error in a change of 1.18 J/m², against a bar of 0.45 and 1.44 for predicting no change", "least_change_taken_as_resolved": "1.45 J/m²"}, "contact potential": {"bar": "missed, with an error in a change of 0.41 eV, against a bar of 0.30 and 0.82 for predicting no change", "least_change_taken_as_resolved": "0.45 eV"}}}, "warnings": ["Nothing tests how far the two crystals would react in time, or whether this interface could be grown. Other faces, endings or oxygen contents can give very different values."], "caution": "Some of these results are doubtful; see the notes after them.", "substrate": {"formula": "Mo5Si3", "space_group": "I4/mcm", "lattice_lengths_A": [9.634, 9.634, 4.892], "face": "(100)", "cells_in_the_ending": 1, "outer_planes_before_relaxing": "Mo₂, Mo₂Si₂ at 0.7 Å, Mo₂ at 1.5 Å, Si₂ at 2.4 Å", "on_the_relaxed_bare_face": "each element's outermost atom lies at a depth of 0.0 Å for Mo and 0.2 Å for Si", "bare_work_function_eV": 4.33}, "film": {"formula": "ScPt", "space_group": "Pm-3m", "lattice_lengths_A": [3.282, 3.282, 3.282], "face": "(110)", "cells_in_the_ending": 1, "outer_planes_before_relaxing": "ScPt, ScPt at 2.3 Å", "on_the_relaxed_bare_face": "each element's outermost atom lies at a depth of 0.0 Å for Sc and 0.2 Å for Pt", "note": "The lattice lengths are the unstrained crystal's, and the bare levels the strained film's.", "bare_work_function_eV": 3.69}, "fit": "6 cells of ScPt(110) on 2 of Mo₅Si₃(100), with [1-10] along [010], in 94.3 Å² and 156 atoms; the film is strained by +3.8% and −0.6% in the plane and −0.9% along its normal", "values": {"work_of_separation_J_per_m2": 3.28, "shortest_distance_across_A": 2.58, "contact_potential_eV": -0.64}, "standard_errors": {}, "definitions": {"work_of_separation_J_per_m2": "The energy to part the interface into two relaxed slabs, with the film still strained.", "shortest_distance_across_A": "The shortest distance between an atom of the substrate and one of the film.", "contact_potential_eV": "The film's work function less the substrate's, on the bare faces that join."}, "search": ["the learned potential PET-MAD, with D3's dispersion, relaxed 30 placings of 3 pairs of endings, and has a work of separation of 3.52 J/m² for this one", "Mo₅Si₃ ends, before relaxing and in one cell of its face, in Mo₂, Mo₂Si₂ at 0.7 Å, Mo₂ at 1.5 Å, Si₂ at 2.4 Å", "ScPt ends, before relaxing and in one cell of its face, in ScPt, ScPt at 2.3 Å"], "other_endings": ["in the same DFT with Mo₅Si₃ ending in Si₂, Mo₂ at 0.5 Å, Mo₂ at 1.0 Å, Si₂ at 1.6 Å, which ranks 0.31 J/m² behind: contact potential −0.91 eV and work of separation 2.99 J/m², with a bare work function of 4.60 eV for Mo₅Si₃ and Pt–Si nearest across (its joined cell's furthest atom, of Sc, moved 0.53 Å)", "in the same DFT with Mo₅Si₃ ending in Mo₂, Si₂ at 1.0 Å, Mo₂ at 1.9 Å, Mo₂Si₂ at 2.7 Å, which ranks 0.51 J/m² behind: contact potential −0.49 eV and work of separation 2.55 J/m², with a bare work function of 4.18 eV for Mo₅Si₃ and Pt–Si nearest across (its joined cell's furthest atom, of Sc, moved 1.17 Å; less sure, for a slab that may have changed form)"], "bonding": "shortest distance across 2.58 Å (Pt–Mo, the film's atom first); contacts within 1.17 times their covalent radii and 0.7 Å of both atoms' shortest: Pt–Mo 15.9 per nm² at 2.58–3.14 Å, Pt–Si 1.1 per nm² at 2.71 Å, Sc–Mo 17.0 per nm² at 2.75–3.23 Å, Sc–Si 6.4 per nm² at 2.78–3.16 Å", "structure": {"cell_A": [[0.0, 9.634, 0.0], [-9.784, 0.0, 0.0], [0.0, 0.0, 38.4]], "symbols": "Si Si Mo Mo Mo Mo Si Si Mo Mo Mo Mo Si Si Mo Mo Si Si Mo Mo Mo Mo Si Si Mo Mo Mo Mo Si Si Mo Mo Si Si Mo Mo Mo Mo Si Si Mo Mo Mo Mo Si Si Mo Mo Si Si Mo Mo Mo Mo Si Si Mo Mo Mo Mo Si Si Mo Mo Si Si Mo Mo Mo Mo Si Si Mo Mo Mo Mo Si Si Mo Mo Si Si Mo Mo Mo Mo Si Si Mo Mo Mo Mo Si Si Mo Mo Sc Pt Sc Pt Sc Pt Sc Pt Sc Pt Sc Pt Sc Pt Sc Pt Sc Pt Sc Pt Sc Pt Sc Pt Sc Pt Sc Pt Sc Pt Sc Pt Sc Pt Sc Pt Sc Pt Sc Pt Sc Pt Sc Pt Sc Pt Sc Pt Sc Pt Sc Pt Sc Pt Sc Pt Sc Pt Sc Pt", "substrate_atoms": 96, "positions_from_the_learned_potential_A": [[-2.46, 1.57, 6.94], [-4.89, 8.07, 6.93], [-2.44, 4.0, 7.64], [-4.89, 5.63, 7.64], [-0.0, 0.71, 8.04], [-2.45, 8.92, 8.04], [-9.78, 3.2, 8.41], [-2.45, 6.43, 8.41], [-9.78, 7.47, 9.41], [-2.44, 2.17, 9.41], [-1.22, 4.82, 10.11], [-3.67, 4.82, 10.12], [-1.22, 0.0, 10.14], [-3.67, 0.0, 10.14], [-4.89, 2.19, 10.85], [-2.44, 7.45, 10.85], [-4.89, 6.43, 11.75], [-2.45, 3.2, 11.75], [-4.89, 8.89, 12.27], [-2.45, 0.74, 12.27], [-2.45, 5.56, 12.77], [-0.0, 4.08, 12.77], [-2.45, 8.02, 13.32], [-0.0, 1.61, 13.32], [-2.45, 2.66, 14.19], [-0.0, 6.97, 14.19], [-3.67, 0.0, 14.93], [-1.22, 0.0, 14.93], [-3.67, 4.82, 14.93], [-1.22, 4.82, 14.93], [-2.45, 6.97, 15.65], [-4.89, 2.66, 15.64], [-2.44, 1.61, 16.52], [-4.91, 8.01, 16.56], [-2.44, 4.07, 17.08], [-4.9, 5.57, 17.07], [-9.77, 0.7, 17.63], [-2.44, 8.91, 17.59], [-9.77, 3.23, 18.06], [-2.43, 6.42, 18.07], [-9.78, 7.49, 18.95], [-2.44, 2.17, 18.96], [-1.22, 4.85, 19.78], [-3.66, 4.81, 19.68], [-1.23, 9.61, 19.84], [-3.67, 0.02, 19.76], [-4.8, 2.19, 20.28], [-2.54, 7.46, 20.31], [-7.35, 1.57, 6.94], [-9.78, 8.07, 6.93], [-7.33, 4.0, 7.64], [-9.78, 5.63, 7.64], [-4.9, 0.71, 8.04], [-7.34, 8.92, 8.04], [-4.88, 3.2, 8.41], [-7.34, 6.43, 8.41], [-4.89, 7.47, 9.41], [-7.33, 2.17, 9.41], [-6.11, 4.82, 10.11], [-8.56, 4.82, 10.12], [-6.12, 0.0, 10.14], [-8.56, 0.0, 10.14], [-9.78, 2.19, 10.85], [-7.34, 7.45, 10.85], [-9.78, 6.43, 11.75], [-7.34, 3.2, 11.75], [-9.78, 8.89, 12.27], [-7.34, 0.74, 12.27], [-7.34, 5.56, 12.77], [-4.89, 4.08, 12.77], [-7.34, 8.02, 13.32], [-4.89, 1.61, 13.32], [-7.34, 2.66, 14.19], [-4.89, 6.97, 14.19], [-8.56, 0.0, 14.93], [-6.12, 0.0, 14.93], [-8.56, 4.82, 14.93], [-6.12, 4.82, 14.93], [-7.34, 6.98, 15.65], [-9.78, 2.66, 15.65], [-7.34, 1.61, 16.52], [-9.77, 8.02, 16.53], [-7.34, 4.08, 17.08], [-9.78, 5.56, 17.09], [-4.92, 0.71, 17.61], [-7.35, 8.95, 17.68], [-4.91, 3.2, 18.06], [-7.32, 6.44, 18.05], [-4.92, 7.49, 19.05], [-7.35, 2.15, 18.92], [-6.11, 4.81, 19.69], [-8.52, 4.85, 19.72], [-6.12, 0.09, 19.97], [-8.59, 0.05, 20.01], [-0.12, 2.24, 20.27], [-7.27, 7.45, 20.32], [-0.29, 5.44, 31.47], [-1.93, 7.85, 31.27], [-0.3, 7.85, 29.19], [-1.93, 5.44, 29.24], [-0.3, 5.46, 26.92], [-1.93, 7.87, 26.92], [-0.23, 8.02, 24.68], [-1.87, 5.5, 24.85], [-9.72, 6.85, 21.8], [-2.12, 8.29, 22.72], [-0.29, 0.63, 31.47], [-1.93, 3.03, 31.27], [-0.3, 3.03, 29.19], [-1.93, 0.62, 29.24], [-0.3, 0.64, 26.92], [-1.93, 3.05, 26.92], [-0.3, 3.12, 24.6], [-2.07, 0.74, 24.73], [-0.49, 0.73, 22.53], [-2.45, 2.95, 21.66], [-3.55, 5.44, 31.47], [-5.19, 7.85, 31.27], [-3.56, 7.85, 29.19], [-5.19, 5.44, 29.24], [-3.56, 5.46, 26.92], [-5.19, 7.87, 26.92], [-3.6, 7.84, 24.73], [-5.11, 5.59, 24.6], [-2.95, 5.44, 22.46], [-4.93, 7.33, 21.96], [-3.55, 0.63, 31.47], [-5.19, 3.03, 31.27], [-3.56, 3.03, 29.19], [-5.19, 0.62, 29.24], [-3.56, 0.64, 26.92], [-5.19, 3.05, 26.92], [-3.51, 3.05, 24.51], [-5.22, 0.76, 24.87], [-4.36, 0.34, 22.44], [-5.17, 3.59, 22.44], [-6.81, 5.44, 31.47], [-8.45, 7.85, 31.27], [-6.82, 7.85, 29.19], [-8.45, 5.44, 29.24], [-6.82, 5.46, 26.92], [-8.45, 7.87, 26.92], [-6.74, 7.93, 24.57], [-8.67, 5.62, 24.62], [-7.02, 5.48, 22.45], [-7.89, 8.9, 22.45], [-6.81, 0.63, 31.47], [-8.45, 3.03, 31.27], [-6.82, 3.03, 29.19], [-8.45, 0.62, 29.24], [-6.82, 0.64, 26.92], [-8.45, 3.05, 26.92], [-6.75, 3.2, 24.68], [-8.29, 0.96, 24.62], [-7.46, 2.14, 21.83], [-9.54, 4.11, 22.21]], "relaxed_positions_A": [[-2.46, 1.57, 6.94], [-4.89, 8.07, 6.93], [-2.44, 4.0, 7.64], [-4.89, 5.63, 7.64], [-0.0, 0.71, 8.04], [-2.45, 8.92, 8.04], [-9.78, 3.2, 8.41], [-2.45, 6.43, 8.41], [-9.78, 7.47, 9.41], [-2.44, 2.17, 9.41], [-1.22, 4.82, 10.11], [-3.67, 4.82, 10.12], [-1.22, 0.0, 10.14], [-3.67, 0.0, 10.14], [-4.89, 2.19, 10.85], [-2.44, 7.45, 10.85], [-4.89, 6.43, 11.75], [-2.45, 3.2, 11.75], [-4.89, 8.89, 12.27], [-2.45, 0.74, 12.27], [-2.45, 5.56, 12.77], [0.0, 4.08, 12.77], [-2.45, 8.02, 13.32], [0.0, 1.61, 13.32], [-2.45, 2.66, 14.19], [0.0, 6.97, 14.19], [-3.67, 0.0, 14.93], [-1.22, 0.0, 14.93], [-3.67, 4.82, 14.93], [-1.22, 4.82, 14.93], [-2.44, 6.98, 15.65], [-4.89, 2.65, 15.65], [-2.44, 1.59, 16.52], [-4.9, 8.03, 16.55], [-2.44, 4.05, 17.08], [-4.89, 5.58, 17.09], [-9.79, 0.73, 17.63], [-2.45, 8.89, 17.61], [-9.76, 3.28, 18.07], [-2.43, 6.4, 18.07], [-9.77, 7.5, 18.96], [-2.44, 2.18, 18.95], [-1.22, 4.86, 19.81], [-3.68, 4.82, 19.71], [-1.23, 9.62, 19.86], [-3.67, 0.02, 19.79], [-4.81, 2.19, 20.28], [-2.49, 7.45, 20.31], [-7.35, 1.57, 6.94], [-9.78, 8.07, 6.93], [-7.33, 4.0, 7.64], [-9.78, 5.63, 7.64], [-4.9, 0.71, 8.04], [-7.34, 8.92, 8.04], [-4.88, 3.2, 8.41], [-7.34, 6.43, 8.41], [-4.89, 7.47, 9.41], [-7.33, 2.17, 9.41], [-6.11, 4.82, 10.11], [-8.56, 4.82, 10.12], [-6.12, 0.0, 10.14], [-8.56, 0.0, 10.14], [-9.78, 2.19, 10.85], [-7.34, 7.45, 10.85], [-9.78, 6.43, 11.75], [-7.34, 3.2, 11.75], [-9.78, 8.89, 12.27], [-7.34, 0.74, 12.27], [-7.34, 5.56, 12.77], [-4.89, 4.08, 12.77], [-7.34, 8.02, 13.32], [-4.89, 1.61, 13.32], [-7.34, 2.66, 14.19], [-4.89, 6.97, 14.19], [-8.56, 0.0, 14.93], [-6.12, 0.0, 14.93], [-8.56, 4.82, 14.93], [-6.12, 4.82, 14.93], [-7.34, 6.99, 15.67], [-9.78, 2.65, 15.67], [-7.35, 1.59, 16.52], [-9.77, 8.05, 16.54], [-7.34, 4.06, 17.07], [-9.78, 5.6, 17.09], [-4.9, 0.7, 17.63], [-7.33, 8.93, 17.67], [-4.91, 3.21, 18.06], [-7.32, 6.43, 18.07], [-4.91, 7.46, 19.07], [-7.35, 2.19, 18.91], [-6.1, 4.83, 19.72], [-8.52, 4.88, 19.78], [-6.12, 0.08, 19.94], [-8.59, 0.07, 19.99], [-0.1, 2.25, 20.24], [-7.33, 7.48, 20.32], [-0.3, 5.42, 31.51], [-1.94, 7.83, 31.32], [-0.31, 7.83, 29.24], [-1.94, 5.42, 29.28], [-0.31, 5.44, 26.96], [-1.94, 7.85, 26.96], [-0.26, 8.04, 24.68], [-1.89, 5.45, 24.89], [-9.77, 6.83, 21.87], [-2.15, 8.36, 22.7], [-0.3, 0.61, 31.51], [-1.94, 3.01, 31.32], [-0.31, 3.02, 29.24], [-1.94, 0.6, 29.28], [-0.31, 0.62, 26.96], [-1.94, 3.03, 26.96], [-0.3, 3.1, 24.66], [-2.05, 0.7, 24.8], [-0.51, 0.8, 22.54], [-2.46, 2.96, 21.66], [-3.56, 5.42, 31.51], [-5.2, 7.83, 31.32], [-3.57, 7.83, 29.24], [-5.2, 5.42, 29.28], [-3.57, 5.44, 26.96], [-5.2, 7.85, 26.96], [-3.6, 7.82, 24.74], [-5.08, 5.56, 24.61], [-2.92, 5.44, 22.49], [-4.93, 7.2, 21.98], [-3.56, 0.61, 31.51], [-5.2, 3.01, 31.32], [-3.57, 3.02, 29.24], [-5.2, 0.6, 29.28], [-3.57, 0.62, 26.96], [-5.2, 3.03, 26.96], [-3.51, 3.01, 24.5], [-5.23, 0.73, 24.91], [-4.46, 0.28, 22.44], [-5.17, 3.59, 22.45], [-6.82, 5.42, 31.51], [-8.46, 7.83, 31.32], [-6.83, 7.83, 29.24], [-8.46, 5.42, 29.28], [-6.83, 5.44, 26.96], [-8.46, 7.85, 26.96], [-6.75, 7.91, 24.58], [-8.74, 5.63, 24.63], [-7.05, 5.48, 22.48], [-7.96, 8.88, 22.5], [-6.82, 0.61, 31.51], [-8.46, 3.01, 31.32], [-6.83, 3.02, 29.24], [-8.46, 0.6, 29.28], [-6.83, 0.62, 26.96], [-8.46, 3.03, 26.96], [-6.74, 3.19, 24.69], [-8.26, 0.97, 24.65], [-7.44, 2.11, 21.86], [-9.56, 4.06, 22.24]], "largest_force_eV_per_A": 0.041}, "notes_on_the_results": {"warnings": ["The joined cell has rearranged, moving an atom of Sc in ScPt by 1.7 Å, and another search could end elsewhere."]}, "run_times": ["structure search with the learned potential PET-MAD and D3 (156 atoms): 264 s on 16 vCPUs (Intel Xeon).", "r²SCAN+rVV10 relaxation of a slab in our DFT code, 7 runs (60 to 156 atoms): 73 to 401 s each on 16 vCPUs (AMD EPYC, Intel Xeon).", "r²SCAN+rVV10 single point of a slab in our DFT code, 3 runs (156 atoms): 185 to 270 s each on 60 vCPUs (AMD EPYC, Intel Xeon).", "r²SCAN+rVV10 single point of a slab in our DFT code, 4 runs (60 to 96 atoms): 61 to 101 s each on 16 vCPUs (AMD EPYC)."]}